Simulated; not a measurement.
{"formula": "PdAgZn2", "space_group": "P4/mmm", "property": "plasma frequency and Fermi velocity", "method": {"name": "r²SCAN", "program": "The DFT code and BoltzTraP2 26.3.1", "known_error": "In our tests on 28 metals, its plasma frequencies missed the measured ones by 13% in the median and were mostly too high, most of all in the magnets Fe and FeSn, at 1.7 and 2.6 times the measured."}, "notes": ["BoltzTraP2 interpolated the bands from 752 irreducible k-points. The sums over the Fermi surface are at 300 K, without spin–orbit coupling. The plasma frequency is Drude's, unscreened. All electrons are taken to have one mean free path λ, which isn't calculated. Correlations that make electrons heavier are left out."], "values": {"plasma_frequency_eV": 8.38, "rms_fermi_velocity_1e5_m_per_s": 11.3, "resistivity_times_mean_free_path_1e-16_ohm_m2": 8.18, "lowest_plasma_frequency_eV": 8.2, "highest_plasma_frequency_eV": 8.71, "resistivity_times_mean_free_path_along_best_axis_1e-16_ohm_m2": 8.09, "resistivity_times_mean_free_path_along_worst_axis_1e-16_ohm_m2": 8.23}, "structure": {"cell": {"a": 3.067, "c": 6.27}, "sites": [["Pd", "1a", 0, 0, 0], ["Ag", "1b", 0, 0, 0.5], ["Zn", "2h", 0.5, 0.5, 0.2341]], "relaxed_in": "r²SCAN", "starting_structure": "a calculated one from the Alexandria database"}, "ground_state": {"method": "r²SCAN", "program": "dft", "energy_above_hull_meV_per_atom": 33, "magnetic_order": "none"}, "notes_on_the_results": {"notes": ["The plasma frequency is 8.20 eV in the ab plane and 8.71 along c, with a root mean square of 8.38. On their own k-mesh, these sums have 0.31 states per eV and atom at the Fermi level.", "The resistivity times λ is 8.23 × 10⁻¹⁶ Ω m² in the ab plane and 8.09 along c, with a harmonic mean of 8.18."]}, "run_times": {"this_property": ["r²SCAN single point with band energies, 5 runs (4 atoms, 810 k-points): from 7 s (bands at 126 k-points) to 13 s (bands at 752 k-points) on 4 vCPUs (AMD EPYC), summing to 49 s.", "BoltzTraP2, band interpolation and Boltzmann transport, 3 runs (4 atoms, 4 bands): from 9 s (126 irreducible k-points) to 13 s (752 irreducible k-points) on 4 vCPUs (AMD EPYC), summing to 31 s.", "Together these used 5.3 vCPU-minutes."]}}